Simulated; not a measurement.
{"series": "Capture at the levels of v_As–v_Ga in zinc-blende GaAs", "what_changes": "the charge", "about": "These values are gathered from the members' own records, and the series may have further members that aren't given here. A pair of members is compared in the methods that have both. The methods disagree on it if two put it in opposite orders, each by more than any stated margin, and it's otherwise too close to tell if one is within that margin. Signs are counted likewise. A percentage is null where the mean size is within the margin. Agreement between methods doesn't show that they're right.", "quantities": [{"quantity": "the level above the valence band, in eV", "methods_and_checks": ["DFT, in supercells of 120 to 224 sites, with the screened hybrid HSE06, r²SCAN with 1/ε∞ of exact exchange (DD-r²SCAN), the middle-range hybrid HISS and plain r²SCAN. Each has its own band edges and its own curves, along the line between the two charges' minima. A small v is a vacancy. HSE06's levels passed their lab check, missing 55 measured ones, mostly in Si, Ge and GaN, by 0.13 eV on average (10% of the gap), while HISS's and r²SCAN's failed it. HSE06's differences within a host missed by 0.14 eV, nearly their own mean size, its only three in oxides were about 0.4 eV too shallow, and no gate oxide or silicon nitride was checked."], "members": [{"member": "(+1/0)", "note": "Its own record has further notes. It's outside the gap in r²SCAN.", "HSE06": 0.1, "DD-r²SCAN": 0.13, "r²SCAN": -0.01}, {"member": "(0/-1)", "note": "-1 is never the stable charge. Its own record has further notes.", "HSE06": 0.99, "DD-r²SCAN": 0.92, "HISS": 1.2, "r²SCAN": 0.69}, {"member": "(-1/-2)", "note": "-1 is never the stable charge.", "HSE06": 0.51, "r²SCAN": 0.38}]}, {"quantity": "the mean of the two charges' relaxation energies, in eV"}, {"quantity": "the classical barrier to capturing an electron, in eV, where the level is in the gap and the curves give one under 2.5"}, {"quantity": "the classical barrier to capturing a hole, in eV, where the level is in the gap and the curves give one under 2.5"}]}